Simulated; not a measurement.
{"formula": "YNiCu", "space_group": "P-6m2", "property": "relaxed structure and formation energy", "method": {"name": "r²SCAN", "program": "dft", "known_error": "On alloys and other crystals with few anions or none in our tests, it missed measured formation enthalpies by 0.05 eV per atom and volumes by 1.5% on average. Its competing phases and elements may have used any of our builds. Put on one zero, their energies agreed within 0.13 meV per atom in nine of ten, but about one magnetic run in fifty ended in another state."}, "notes": ["A learned potential took the relaxation's first steps, and DFT finished it. No distortion of lower symmetry was looked for, except any that an order of spins or orbitals brings, so the crystal may be unstable against one.", "The hull is built from a list of measured and predicted phases of these elements, in the same method. Most of those were relaxed by a learned potential and then loosely by DFT, which in a few left the potential's cell as it was.", "In our tests the cohesive energies of 22 transition metals missed by 0.4 eV per atom on average, and a compound carries its elements' errors in proportion.", "The states at the Fermi level are averaged over about 0.1 eV.", "The formation energy is relative to hcp Y (ferromagnetic in r²SCAN, unlike the real metal; the moments lower that metal by about 40 meV per Y atom), ferromagnetic fcc Ni and fcc Cu."], "values": {"formation_energy_eV_per_atom": -0.271, "energy_above_hull_meV_per_atom": 38, "cohesive_energy_eV_per_atom": 4.49, "band_gap_eV": 0.0, "states_at_fermi_level_per_eV_per_atom": 0.71, "unenhanced_sommerfeld_coefficient_mJ_per_K2_per_mol_of_atoms": 1.68, "density_g_per_cm3": 6.65, "volume_Å3_per_atom": 17.58, "magnetic_order": "none", "dimensions_of_bonding": 3, "is_polar": false, "nearest_neighbours_Å": {"Ni–Cu": 2.35, "Y–Ni": 2.98}, "neighbours": {"Y": "6 Ni at 2.98 Å, 6 Cu at 2.98 Å and 2 Y at 3.66 Å", "Ni": "3 Cu at 2.35 Å and 6 Y at 2.98 Å", "Cu": "3 Ni at 2.35 Å and 6 Y at 2.98 Å"}, "shortest_distances_of_other_pairs_Å": {"Ni–Ni": 3.66, "Cu–Cu": 3.66}, "lowest_mixture_of_other_formulas": [{"formula": "Y2Ni2Cu", "space_group": "Immm", "share_of_atoms": 0.385, "formation_energy_eV_per_atom": -0.338, "structure_is_from": "Alexandria"}, {"formula": "YCu2", "space_group": "Imma", "share_of_atoms": 0.308, "formation_energy_eV_per_atom": -0.244, "structure_is_from": "the Materials Project"}, {"formula": "Y3Ni7Cu2", "space_group": "R-3m", "share_of_atoms": 0.308, "formation_energy_eV_per_atom": -0.337, "structure_is_from": "Alexandria"}], "energy_above_that_mixture_meV_per_atom": 38}, "structure": {"cell": {"a": 4.078, "c": 3.661}, "sites": [["Y", "1a", 0, 0, 0], ["Ni", "1d", "1/3", "2/3", 0.5], ["Cu", "1f", "2/3", "1/3", 0.5]], "relaxed_in": "r²SCAN", "before_relaxation": {"source": "a calculated one from the Alexandria database", "space_group": "P-6m2", "cell": {"a": 4.149, "c": 3.598}, "sites": [["Y", "1a", 0, 0, 0], ["Ni", "1d", "1/3", "2/3", 0.5], ["Cu", "1f", "2/3", "1/3", 0.5]]}}, "notes_on_the_results": {"notes": ["Another structure of this formula, one from Alexandria in space group Pmma, lies 14 meV per atom below the crystal. That structure has a formation energy of −0.285 eV per atom and 17.7 Å³ per atom, and is listed with 6 atoms in its primitive cell. On its own mesh of k-points, that structure's gap is zero in r²SCAN.", "No lower state came from starting with parallel or opposed spins."]}, "run_times": {"relaxation_and_ground_state": ["The learned potential PET-OMat, first guess at the structure, which DFT may not use (3 atoms): 10 s on 4 vCPUs (AMD EPYC).", "r²SCAN single point, 9 runs: from 5 s (3 atoms, 810 k-points, light settings) to 20 s (6 atoms, 500 k-points, spin-polarised, light settings) on 4 vCPUs, summing to 1.9 min.", "r²SCAN relaxation, 2 runs (3 atoms): 9 s (810 k-points, 7 steps) and 23 s (4,608 k-points, 6 steps) on 4 vCPUs (AMD EPYC).", "r²SCAN single point with band energies (3 atoms, 1,100 k-points, bands at 308 k-points): 16 s on 4 vCPUs (Intel Xeon).", "Together these used 11 vCPU-minutes."]}}